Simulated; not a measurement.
{"formula": "Fr3Ce(PO4)2", "space_group": "P-3m1", "property": "relaxed structure and formation energy", "method": {"name": "r²SCAN+U (U = 1 eV on Ce)", "program": "dft", "known_error": "On oxides and halides of Ce and uranium in our tests, it missed measured formation enthalpies by 0.04 eV per atom on average."}, "notes": ["A learned potential took the relaxation's first steps, and DFT finished it. No distortion of lower symmetry was looked for, except any that an order of spins or orbitals brings, so the crystal may be unstable against one.", "The values with spin–orbit coupling rest on a further run, with no atom moved and the spins started along c. All the others leave it out.", "The hull is built from a list of measured and predicted phases of these elements, in the same method. Most of those were relaxed by a learned potential and then loosely by DFT, which in a few left the potential's cell as it was.", "The energies of the metals with a U, and of O₂, F₂ and Cl₂, each have a shift that is fitted to measured formation enthalpies.", "A label such as Fr1 counts that element's sites, in the structure's order.", "Our list of phases has no other structure of this formula, so none was compared.", "Nearly all the compounds of Fr from which the hull is built are copies of like elements' compounds, so a missing competing phase is likelier than usual.", "Francium has no stable isotope, so this crystal is radioactive.", "The electrons with a U may settle in several states, and this is the lowest that a search found in this cell. The moment on Ce is the spin alone, without the orbital moment, which opposes the spin and is usually larger.", "The formation energy isn't corrected for spin–orbit coupling.", "In our tests on UO₂, CeO₂ and CeF₃, the gap in r²SCAN+U was about 1 to 3 eV too narrow (against the measured gaps in Chen and Kaltsoyannis, J. Phys. Chem. C 126, 11426, 2022; Lukens et al., Chemical Science, 2023; and Itoh et al., Journal of Luminescence, 2009).", "r²SCAN+U can choose the wrong magnetic order, or give one to a crystal that really has none."], "caution": "Some of these results are doubtful; see the notes after them.", "values": {"formation_energy_eV_per_atom": -2.805, "energy_above_hull_meV_per_atom": 0, "band_gap_eV": 2.2, "gap_is_direct": true, "least_direct_gap_eV": 2.2, "density_g_per_cm3": 6.13, "volume_Å3_per_atom": 19.34, "magnetic_order": "ferromagnetic", "kind_of_order_is_decided_in_this_method": false, "net_moment_μB_per_formula_unit": 1.0, "band_gap_with_spin_orbit_eV": 2.14, "dimensions_of_bonding": 3, "is_polar": false, "nearest_neighbours_Å": {"P–O": 1.52, "Ce–O": 2.39, "Fr–O": 3.02}, "neighbours": {"Fr1": "12 O (6 at 3.59 and 6 at 3.64 Å)", "Fr2": "10 O (1 at 3.02, 6 at 3.17 and 3 at 3.61 Å) [3 more O at 3.94 Å]", "Ce": "6 O at 2.39 Å [CeO₆ octahedron]", "P": "4 O (1 at 1.52 and 3 at 1.56 Å)", "O1": "1 P at 1.52 Å and 7 Fr (1 at 3.02, 3 at 3.59 and 3 at 3.61 Å)", "O2": "1 P at 1.56 Å, 1 Ce at 2.39 Å and 3 Fr (2 at 3.17 and 1 at 3.64 Å)"}, "shortest_distances_of_other_pairs_Å": {"Fr–P": 3.49}, "lowest_mixture_of_other_formulas": [{"formula": "Fr3PO4", "space_group": "Pnma", "share_of_atoms": 0.571, "formation_energy_eV_per_atom": -2.344, "structure_is_by_analogy": true}, {"formula": "CePO4", "space_group": "P2_1/c", "share_of_atoms": 0.429, "formation_energy_eV_per_atom": -3.373, "structure_is_from": "the Materials Project"}], "energy_above_that_mixture_meV_per_atom": -20}, "structure": {"cell": {"a": 5.982, "c": 8.738}, "sites": [["Fr", "1a", 0, 0, 0], ["Fr", "2d", "1/3", "2/3", 0.2324], ["Ce", "1b", 0, 0, 0.5], ["P", "2d", "1/3", "2/3", 0.7119], ["O", "2d", "1/3", "2/3", 0.8864], ["O", "6i", 0.192, 0.808, 0.6513]], "relaxed_in": "r²SCAN+U (U = 1 eV on Ce)", "before_relaxation": {"source": "a guess, made by putting other elements into another crystal's structure, with its cell estimated from like compounds, by learned potentials and a fit to DFT's volumes", "space_group": "P-3m1", "cell": {"a": 6.04, "c": 8.843}, "sites": [["Fr", "1a", 0, 0, 0], ["Fr", "2d", "1/3", "2/3", 0.2329], ["Ce", "1b", 0, 0, 0.5], ["P", "2d", "1/3", "2/3", 0.7166], ["O", "2d", "1/3", "2/3", 0.8909], ["O", "6i", 0.1916, 0.8084, 0.6559]]}}, "notes_on_the_results": {"notes": ["The lowest orders that were compared lie within 1 meV per magnetic atom of each other, so in this method the crystal would order only below about 10 K, if at all, unless other pairs of spins couple more strongly.", "Through its 6 O, Ce shares corners with 6 P. Through its 4 O, P shares corners with 3 Ce. That count leaves out Fr.", "The formation energy is relative to bcc Fr (a calculated form, as the solid has never been made), Ce's fitted energy, black P (measured enthalpies usually start from red P or else from white P, which lies higher) and O₂'s fitted energy.", "The relaxed crystal is itself among the listed phases, one built by analogy with a form of Cs₃CeP₂O₈.", "The magnetic order is undecided, since the lowest states are too close to rank with confidence.", "Occupations of the f shells' natural orbitals, out of 1 for each spin, with U = 1 eV on Ce: Ce, majority 1.00, 0.03 × 3, 0.01 × 3 and minority 0.03, 0.02 × 2, 0.01 × 3, 0.00.", "The band gap is direct, at L. Both edges of the gap belong to the majority spin. The valence bands are as high at Γ, to within 0.01 eV."]}, "run_times": {"relaxation_and_ground_state": ["The learned potential PET-MAD, first guess at the structure, which DFT may not use (14 atoms): 11 s on 4 vCPUs (AMD EPYC).", "r²SCAN+U single point, 7 runs: from 12 s (14 atoms, 36 k-points, light settings) to 66 s (28 atoms, 32 k-points, spin-polarised, light settings) on 4 vCPUs (Intel Xeon), summing to 4.5 min.", "r²SCAN+U single point, 5 runs (spin-polarised): from 23 s (14 atoms, 288 k-points) to 2.1 min (28 atoms, 144 k-points) on 16 vCPUs, summing to 4.3 min.", "r²SCAN+U search for the lowest filling of the orbitals, 2 runs (14 atoms, 18 k-points, spin-polarised, light settings): 17 to 20 s each on 4 vCPUs (Intel Xeon).", "r²SCAN+U relaxation (14 atoms, 36 k-points, spin-polarised, 7 steps): 62 s on 16 vCPUs (Intel Xeon).", "r²SCAN+U single point with band energies, 2 runs (14 atoms, 288 k-points, spin-polarised): 37 s (bands at 46 k-points) and 61 s (bands at 27 k-points) on 16 vCPUs (Intel Xeon).", "r²SCAN+U single point with band energies (14 atoms, 36 k-points, bands at 12 k-points, spin-polarised): 59 s on 4 vCPUs (Intel Xeon).", "r²SCAN+U+SOC single point with band energies (14 atoms, 36 k-points, bands at 12 k-points): 69 s on 16 vCPUs (Intel Xeon).", "Together these used 2.6 vCPU-hours."]}}